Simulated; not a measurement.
{"formula": "NaScS2", "space_group": "R-3m", "property": "infrared spectrum", "method": {"name": "r²SCAN, from the harmonic vibrations at Γ and the Born charges", "program": "dft", "known_error": "In our tests of r²SCAN on 200 measured infrared and Raman lines of 41 crystals, half of the frequencies were within 1.6% and nine in ten within 7%, soft ones worst, but no intensity was compared with a measurement."}, "notes": ["By symmetry, the optical modes are A1g + Eg, seen in Raman spectra alone; and 2A2u + 2Eu, seen in infrared spectra alone.", "Only a few kinds of bond are examined in naming a mode's motion, so it may also stretch others.", "The lines are at their harmonic, transverse frequencies. Stability away from Γ wasn't calculated. Intensities are areas, averaged over directions and for a mole of the formula as it's written. A relative one has the largest as 100, and is null where symmetry forbids the line. Brackets give the direction of the field that is absorbed. Only the main shares of the kinetic energy are given.", "The remaining notes are on the crystal's structure and ground state.", "The gap in r²SCAN is typically 20 to 30% too narrow, by our tests."], "values": {"infrared_active_lines": 4, "strongest_line_cm-1": 224, "its_intensity_km_per_mol": 1787, "total_intensity_km_per_mol": 2141, "highest_polar_longitudinal_frequency_cm-1": 386, "lines": [{"frequency_cm-1": 145, "symmetry": "Eu (⊥ c)", "relative_intensity": 0, "raman_active": false, "kinetic_energy": "Na 78%, Sc 20%"}, {"frequency_cm-1": 202, "symmetry": "A2u (∥ c)", "relative_intensity": 12, "raman_active": false, "kinetic_energy": "Na 80%, S 18%"}, {"frequency_cm-1": 219, "symmetry": "Eg", "relative_intensity": null, "raman_active": true, "kinetic_energy": "S 100%"}, {"frequency_cm-1": 224, "symmetry": "Eu (⊥ c)", "relative_intensity": 100, "raman_active": false, "kinetic_energy": "S 49%, Sc 46%", "motion": "stretches Sc–S"}, {"frequency_cm-1": 299, "symmetry": "A1g", "relative_intensity": null, "raman_active": true, "kinetic_energy": "S 100%"}, {"frequency_cm-1": 345, "symmetry": "A2u (∥ c)", "relative_intensity": 8, "raman_active": false, "kinetic_energy": "Sc 64%, S 33%", "motion": "stretches Sc–S"}]}, "structure": {"cell": {"a": 3.76, "c": 19.697}, "sites": [["Na", "3a", 0, 0, 0], ["Sc", "3b", 0, 0, 0.5], ["S", "6c", 0, 0, 0.2391]], "relaxed_in": "r²SCAN", "starting_structure": "a calculated one from the Materials Project"}, "ground_state": {"method": "r²SCAN", "program": "dft", "energy_above_hull_meV_per_atom": 0, "magnetic_order": "none"}, "notes_on_the_results": {"notes": ["The Born charges, as means over directions and each element's atoms, are 1.25 for Na, 3.46 for Sc and −2.35 for S. A line's dipole needn't follow from the mean Born charges, since their principal values run from 1.03 to 1.68 for Na, from 1.68 to 4.34 for Sc and from −2.69 to −1.68 for S."]}, "run_times": {"this_property": ["r²SCAN DFPT Γ-point phonons, permittivity and Born charges with their ground state (4 atoms, 196 k-points, further k-points of its own for the field's response): 21 s on 4 vCPUs (AMD EPYC)."]}}